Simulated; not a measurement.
{"property": "binding of a point defect to a dislocation", "host": "AlSb", "host_structure": "zinc-blende", "dislocation": "90° Shockley partial", "burgers_vector": "1/6⟨112⟩, 2.52 Å long", "line": "⟨110⟩", "glide_plane": "{111}", "core": "Sb core", "form": "glide set, with the double-period reconstruction", "defect": "Ge in place of Al", "series": ["Substitutes for Al, and its vacancy, at the 90° Shockley partial (Sb core; double period) in AlSb, by defect", "Ge in place of Al at the dislocations of AlSb, by dislocation"], "definition": "The defect's energy in the perfect crystal less that at its best place found at the core, each over the same cell without it, so that a positive value means attraction. The defect is defined by the atoms added and removed, and may take any shape. The main value has the Fermi level 40% of the way up each method's own gap, which is about as near to the middle as the clean cores stay neutral in both r²SCAN and HSE06, and on each side the charge that HSE06 makes stable there, among those found. The cores' own bands keep their filling.", "cell": "A periodic cell of 576 atoms, 17.5 Å long along the line, has two straight dislocations of opposite sign, joined by a ribbon of intrinsic stacking fault. Each lies 21 Å from the nearest other, and the cell was strained to cancel its mean stress, except along the line. The two cores are chemically unlike, and can carry opposite charges, which shifts each one's electrostatic potential. One dislocation takes the defect.", "method": "Plane-wave PAW DFT in our DFT code, at 0 K, with no vibrations or spin–orbit coupling. Every run has a cutoff of 330 eV (the middle of its fade, and below the program's default for many elements), with our DFT code's larger frozen core for Sb, and Gaussian smearing of 0.01 eV. r²SCAN relaxed the structures, at its own lattice. The values in HSE06 and a dielectric-dependent r²SCAN hybrid (9.7% exact exchange, which is 1/ε∞ in r²SCAN) are single points on those. Each supercell's energy follows our DFT code's search for lower electronic states, magnetic ones included. The reference is a perfect supercell of 576 atoms with the same length along the line. Forces are under 0.02 eV/Å, at the k-point (¼, ¼, ¼). Charged cells have Kumagai and Oba's correction, with r²SCAN's static permittivity (a mean of 11.6), and the two cells are aligned by the potential at the atoms farthest from the cores. A charge counts only where our own test finds its carriers bound to the defect, and not spread through the cell or along a core. A carrier that only a hybrid's own relaxation would trap is missed.", "search": "At the core the learned potential PET-MAD made 65 relaxations, from unlike sites and from random leaps. At each charge of the main search another learned potential relaxed 45 starts. DFT relaxed 64 structures: the lowest of those and some sites picked for their strain or bonding, and at other charges its own lowest and some with a bond opened, and some for their likeness to the crystal's best, and some in or beside the form in which the clean core traps a pair of carriers, and some from forms that were found for like defects or in other cells. The perfect crystal was searched likewise, with 8 in DFT.", "known_errors": "This kind of calculation missed its small check against measurements. In Si, r²SCAN binds neutral O 44% and neutral B 90% more strongly than measured, and neutral Au 53% more weakly, though measurements average over sites. A weaker check of sites, mostly against images of nitride alloys, passed with 9 of 10: in eight cases in GaN, AlN and diamond (four from one experiment) r²SCAN puts the solute on the observed side of the core, as its size alone would, and in GaN it picks the dislocation that gathers more Al, but not the one that gathers more Mg. Binding energies in other hosts, and the charge levels, are unchecked. In 15 repeats, a cell with 1.8 times the atoms changed r²SCAN's binding by 0.025 eV (3%) on average, and by up to 0.08 eV (20%) for a charged dopant in GaAs. In 5, a longer line changed it by 0.016 eV (1%) on average. In 29 random cases, two searches from different seeds, one twice as wide and neither with exchanges of atoms, gave main values within 0.05 eV in 25. For a vacancy and an interstitial in SiC they differed by 0.6 and 0.7 eV (19 and 66%). In 6 cases the energy at some charge differed by over 0.1 eV, so the other charges and the levels are less sure. On 67 bindings in 14 semiconductors, r²SCAN in VASP differed by 0.024 eV (2%) on average, and at most by 0.18 eV (43%), for Cu in InP. That leaves out five in which VASP ended in another spin state, and those in which it gave no value. In 58 tests of r²SCAN, PBEsol and RPBE on small cells, these settings gave forces within 0.5% of those at 600 eV with the default cores.", "doubts": ["A charged defect's binding here includes the electrostatic potential of a charged line, which depends on the distance to the other core, and in a real crystal on its screening.", "Some of these results are doubtful; see the notes after them."], "charge": {"at_the_core": -1, "in_the_perfect_crystal": 1}, "binding_energy_eV": {"r²SCAN": 0.69, "HSE06": 0.46, "dielectric-dependent r²SCAN hybrid": 0.56}, "by_charge": {"+1": {"r²SCAN at the core": "4 Sb at 2.64–2.66 Å, 0.0 μB", "r²SCAN in the perfect crystal": "4 Sb at 2.68 Å, 0.0 μB", "binding_eV": {"r²SCAN": -0.03, "HSE06": -0.03}}, "0": {"r²SCAN at the core": "4 Sb at 2.65–2.67 Å, 1.0 μB", "r²SCAN in the perfect crystal": "4 Sb at 2.74 Å, 1.0 μB", "binding_eV": {"r²SCAN": 0.4}}, "−1": {"r²SCAN at the core": "4 Sb at 2.65–2.75 Å, 0.0 μB", "r²SCAN in the perfect crystal": "4 Sb at 2.79–2.80 Å, 0.0 μB", "binding_eV": {"r²SCAN": 1.71, "HSE06": 1.71}}, "−2": {"r²SCAN at the core": "4 Sb at 2.64–2.75 Å, 1.0 μB, but not stable while the clean core is neutral, so the core itself may hold these carriers", "r²SCAN in the perfect crystal": "not calculated"}, "−3": {"r²SCAN at the core": "4 Sb at 2.74–2.98 Å, 0.0 μB, but not stable while the clean core is neutral, so the core itself may hold these carriers", "r²SCAN in the perfect crystal": "leaves electrons in a band"}}, "charge_levels": {"about": "Transitions between the charges that count, in eV above the perfect crystal's valence edge, so with no shallow, hydrogen-like ones. HSE06 has only the charges that r²SCAN makes stable, or nearly so, in or near its gap, at the core or in the crystal. The core's are given only within the window in which the clean core stays neutral, as judged by the clean array's bands and by opening a bond to trap two carriers. Here it's narrowed by a deeper trap, which separate runs found by relaxing a guest's charged form without the guest.", "r²SCAN": {"crystal's_gap": 1.52, "in_the_perfect_crystal": {"+1/0": 0.94, "0/−1": 1.29}, "window": [0.31, 0.63], "at_the_core": "none found", "binding_eV_with_the_Fermi_level_at_the_window's_ends": [0.09, 0.73]}, "HSE06": {"crystal's_gap": 1.79, "in_the_perfect_crystal": {"+1/0": 1.18, "0/−1": 1.5}, "window": [0.31, 0.85], "at_the_core": {"+1/−1": 0.47}, "binding_eV_with_the_Fermi_level_at_the_window's_ends": [-0.03]}}, "by_place": {"about": "r²SCAN's binding at each unlike place that it relaxed, with the charge +1 there and in the perfect crystal. It leaves out 4 where the defect didn't hold that charge or the other dislocation changed, which may be lower.", "columns": ["x from the core's middle (Å)", "y", "the clean site's volume (% over the crystal's)", "nearest atoms", "binding (eV)"], "rows": [[-12.3, -10.3, 0.0, "4 Sb at 2.68–2.69 Å", 0.01, "between the dislocations"], [-2.3, -6.9, -3.5, "4 Sb at 2.64–2.66 Å", -0.03], [3.9, -3.4, -2.2, "4 Sb at 2.64–2.68 Å", -0.09], [-4.3, 0.4, -2.7, "4 Sb at 2.65–2.71 Å", -0.16], [4.8, 0.4, -2.4, "4 Sb at 2.65–2.72 Å", -0.17], [1.1, 0.4, 2.0, "4 Sb at 2.66–2.74 Å", -0.35], [-1.1, 3.9, 4.9, "4 Sb at 2.71–2.75 Å", -0.36], [2.8, 3.9, 5.3, "4 Sb at 2.69–2.80 Å", -0.39]]}, "structures_in_r²SCAN": {"about": "Of the main states. Atoms are given in Å from the guest, with z along the line, and at the core y normal to {111}. The crystal's nearest neighbours are 2.68 Å apart. A Löwdin charge depends on its basis, and suits only a comparison of the two places.", "clean_core": {"period_ang": 8.74, "in_8.74_ang_of_line": {"rings_of_3_4_5_or_7_atoms": {"5": 4, "7": 8}, "atoms_without_their_four_usual_neighbours": {"Sb bonded to 3 Al and 1 Sb": 4}}, "shortest_and_longest_bonds_ang": {"Al–Sb": [2.61, 2.79], "Sb–Sb": [2.9, 2.9]}, "least_and_greatest_bond_angle_deg": [95, 133]}, "at_the_core": {"ang_from_the_core's_middle": 4.8, "side": "level with its middle", "clean_site's_Voronoi_volume_percent_over_the_crystal's": 4.6, "clean_site's_neighbours": {"Sb": 4}, "electron's_potential_energy_at_the_clean_site_over_the_far_atoms'_eV": -0.48, "nearest_atoms": "4 Sb at 2.65–2.75 Å", "ang_off_its_site": 0.32, "host_atoms_that_moved_over_0.3_bonds": 4, "Lowdin_charge_e": -0.1, "moment_added_to_the_cell_muB": 0.0, "charge_correction_eV": 0.05, "atoms": ["Ge 0.00 0.00 0.00", "Sb -1.15 -0.84 2.24", "Sb 2.57 -0.83 0.41", "Sb -1.50 -0.84 -2.14", "Sb -0.57 2.68 0.26", "Al -0.94 -3.48 -1.98", "Al 3.70 0.10 -1.79", "Al 1.94 3.63 0.29", "Al -0.03 0.00 -4.22", "Al -0.91 -3.55 2.38", "Al -2.02 3.40 -1.94", "Al -0.01 0.11 4.43", "Sb 0.32 -4.42 0.19", "Al -3.64 0.12 2.65", "Al 2.80 -3.52 0.31", "Al 3.74 0.12 2.59", "Sb 3.22 2.75 -1.90", "Sb 2.51 -0.87 -3.94", "Al -1.90 3.62 2.45"]}, "in_the_perfect_crystal": {"nearest_atoms": "4 Sb at 2.68 Å", "ang_off_its_site": 0.0, "host_atoms_that_moved_over_0.3_bonds": 0, "Lowdin_charge_e": -0.04, "moment_added_to_the_cell_muB": 0.0, "charge_correction_eV": 0.06, "atoms": ["Ge 0.00 0.00 0.00", "Sb -2.53 -0.89 0.00", "Sb 0.00 2.68 0.00", "Sb 1.26 -0.89 2.19", "Sb 1.26 -0.89 -2.19", "Al -1.28 3.56 -2.21", "Al -1.28 3.56 2.21", "Al 3.81 0.02 2.17", "Al 3.81 0.02 -2.17", "Al -3.78 0.02 -2.21", "Al 1.25 -3.60 2.17", "Al -3.78 0.02 2.21", "Al -2.50 -3.60 0.00", "Al 1.25 -3.60 -2.17", "Al 2.56 3.56 0.00", "Al -0.03 0.02 4.38", "Al -0.03 0.02 -4.38"]}}, "notes_on_the_results": {"doubts": ["Atoms over two bonds from the defect moved by up to 1.6 Å, so the core has shifted or been rebuilt, and the value holds for one defect in each 17 Å of line."]}, "run_times": ["r²SCAN relaxation of the host alone in the dipole's cell, with a search for lower electronic states, in our DFT code (576 atoms): 659 s on 32 vCPUs (AMD EPYC).", "a search of a defect's sites and shapes, with the learned potential PET-MAD, 2 runs (576 atoms): 191 to 226 s each on 16 vCPUs (AMD EPYC).", "r²SCAN relaxation of the defect in the dipole's cell, with a search for lower electronic states, in our DFT code, 64 runs (576 atoms): 35 to 272 s each on one H100.", "relaxations with a learned potential, and not DFT, 9 runs (576 atoms): 3 to 15 s each on one shared H100.", "r²SCAN relaxation of the host after the guest has left, in the dipole's cell, with a search for lower electronic states, in our DFT code, 6 runs (576 atoms): 44 to 75 s each on one H100.", "HSE06 single point of the defect in the dipole's cell, with a search for lower electronic states, in our DFT code, 3 runs (576 atoms): 68 to 69 s each on one H100.", "HSE06 single point of the host alone in the dipole's cell, with a search for lower electronic states, in our DFT code (576 atoms): 63 s on one H100.", "r²SCAN relaxation of carriers that the clean core traps, in the dipole's cell, with a search for lower electronic states, in our DFT code, 2 runs (576 atoms): 58 to 95 s each on one H100.", "HSE06 single point of carriers that the clean core traps, in the dipole's cell, with a search for lower electronic states, in our DFT code (576 atoms): 68 s on one H100.", "dielectric-dependent r²SCAN hybrid single point of the defect in the dipole's cell, with a search for lower electronic states, in our DFT code (576 atoms): 91 s on one H100.", "dielectric-dependent r²SCAN hybrid single point of the host alone in the dipole's cell, with a search for lower electronic states, in our DFT code (576 atoms): 90 s on one H100.", "r²SCAN relaxation of the host alone in the perfect supercell, with a search for lower electronic states, in our DFT code (576 atoms): 31 s on one H100.", "r²SCAN relaxation of the defect in the perfect supercell, with a search for lower electronic states, in our DFT code, 8 runs (576 atoms): 34 to 81 s each on one H100.", "HSE06 single point of the defect in the perfect supercell, with a search for lower electronic states, in our DFT code, 3 runs (576 atoms): 64 to 72 s each on one H100.", "HSE06 single point of the host alone in the perfect supercell, with a search for lower electronic states, in our DFT code (576 atoms): 67 s on one H100.", "dielectric-dependent r²SCAN hybrid single point of the defect in the perfect supercell, with a search for lower electronic states, in our DFT code (576 atoms): 93 s on one H100.", "dielectric-dependent r²SCAN hybrid single point of the host alone in the perfect supercell, with a search for lower electronic states, in our DFT code (576 atoms): 93 s on one H100."]}